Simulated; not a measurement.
{"formula": "Na3Sc3UTe8", "space_group": "R-3m", "property": "altermagnetism and spin splitting", "method": {"name": "r²SCAN+rVV10", "program": "dft", "known_error": "Its classing of a given order agreed with a second analysis for all 137 antiferromagnets in our tests, so it is as sure as the calculated order and structure."}, "notes": ["These values belong to the calculated collinear order, which may well not be the real one, and another order would have others.", "The values leave out spin–orbit coupling.", "The remaining notes are on the crystal's structure and ground state.", "A partly filled 5f shell has several states in r²SCAN, and a calculation can end in one that is up to 0.1 eV per atom above the lowest, with another gap and another ranking of the magnetic orders.", "The moments on uranium are the spins alone, without the orbital moment, which opposes the spin and is usually as large or larger. The real moments on uranium, and their order, may be quite different, or they may vanish.", "Spin–orbit coupling, which is left out, splits the 5f bands of uranium, and may change the band gap markedly.", "r²SCAN+rVV10 can choose the wrong magnetic order, or give one to a crystal that really has none."], "caution": "The crystal's structure or ground state is in some doubt; see the notes after the results.", "values": {"is_altermagnet": false, "largest_spin_moment_within_a_sphere_μB": 2.15}, "structure": {"cell": {"a": 8.475, "c": 22.121}, "sites": [["Na", "9d", 0.5, 0, 0.5], ["Sc", "9e", 0.5, 0, 0], ["U", "3a", 0, 0, 0], ["Te", "6c", 0, 0, 0.2588], ["Te", "18h", 0.1593, 0.8407, 0.5899]], "relaxed_in": "r²SCAN+rVV10", "starting_structure": "a calculated one from the Alexandria database"}, "ground_state": {"method": "r²SCAN+rVV10", "program": "dft", "energy_above_hull_meV_per_atom": 31, "magnetic_order": "antiferromagnetic"}, "notes_on_the_results": {"notes": ["In the calculated order, spins are opposed in 2/3 of the U–U pairs at 8.47 Å and in 1/3 at 8.85 Å. The real crystal's pattern can be another.", "It isn't an altermagnet, since a translation takes one spin's atoms to the other's, which makes the two spins' bands the same at every k-point. None of the orders that were searched is one.", "The remaining notes are on the crystal's structure and ground state.", "In its magnetic order, a distortion strains the crystal by up to 0.3%, which is averaged out in the structure that is given.", "In r²SCAN+rVV10, a gap as narrow as this crystal's is often half the real one, or less."]}}